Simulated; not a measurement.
{"formula": "LiP7", "space_group": "I4_1/acd", "property": "band gap", "method": {"name": "HSE06, without phonons or spin–orbit coupling, but for the values that name the coupling", "program": "dft", "known_error": "In our tests on 150 semiconductors to which it gave 1 to 4 eV, HSE06 missed the measured gap by 0.3 eV on average, and was up to about 1 eV too narrow in ionic ones."}, "notes": ["HSE06's band edges were sought on its k-mesh, at points where the ground state's bands lie at or near their edges, and where its own levels pointed to a narrower gap. So a place that symmetry doesn't fix is usually taken from those bands, and is only rough.", "Coordinates of k are in the reciprocal axes of the conventional cell."], "structure": {"origin_choice": 2, "cell": {"a": 13.606, "c": 14.808}, "sites": [["Li", "16f", 0.1317, 0.3817, 0.125], ["P", "16e", 0.4608, 0, 0.25], ["P", "32g", 0.0603, 0.0629, 0.3516], ["P", "32g", 0.0772, 0.0791, 0.0779], ["P", "32g", 0.1783, 0.0454, 0.9648]], "relaxed_in": "r²SCAN", "starting_structure": "a calculated one from the Materials Project"}, "values": {"band_gap_eV": 2.39, "gap_type": "indirect, but nearly direct", "valence_top_at": "near k = (0.29, 0.26, 0)", "conduction_bottom_at": "near k = (0.11, 0, 0.53)", "least_direct_gap_eV": 2.42, "least_direct_gap_at": "near k = (0.29, 0.26, 0)", "band_gap_with_spin_orbit_eV": 2.39}, "ground_state": {"method": "r²SCAN", "program": "dft", "energy_above_hull_meV_per_atom": 0, "band_gap_eV": 1.9, "magnetic_order": "none"}, "notes_on_the_results": {"notes": ["At their nearest, the two edges' k-points lie 0.27 Å⁻¹ apart.", "Spin–orbit coupling doesn't change the gap in r²SCAN on this structure, and so is taken not to change HSE06's."]}, "run_times": {"this_property": ["HSE06 single point with band energies (64 atoms, 4 k-points, bands at 7 k-points): 68 s on 32 vCPUs (AMD EPYC).", "r²SCAN+SOC single point with band energies (64 atoms, 2×2×2 k-mesh, with a search for the band edges over many further k-points): 78 s on 16 vCPUs (AMD EPYC).", "Together these used 57 vCPU-minutes.", "Of these, the runs added for a study of the band edges with spin–orbit coupling (methods run: r²SCAN+SOC) used 21 vCPU-minutes.", "A calculation may also rest on runs that weren't added for it."]}}